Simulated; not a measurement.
{"formula": "Ba2MgMo4O10(SeO3)4", "space_group": "P1", "property": "effective masses", "method": {"name": "r²SCAN+U without spin–orbit coupling or phonons, as the bare bands' conductivity masses, averaged over each edge's carriers at 300 K", "program": "The DFT code and BoltzTraP2 26.3.1"}, "notes": ["A carrier's mass is the harmonic mean over directions.", "The distance to the next band is the least at one k-point, among the states within 0.1 eV of the edge.", "A density-of-states mass is that of one band with both spins which would hold as many carriers.", "The moments are held in their order, which a real crystal may have lost at 300 K. Another order, even of nearly the same energy, can halve or double a heavy mass.", "Values are capped at 50 mₑ. A heavier mass is only rough, and the interpolation's noise can make it far too light.", "These masses can depend strongly on the U, and with the same U two codes differed by a quarter in one of our tests. Real carriers in such a crystal may hop as small polarons, which are left out.", "Coordinates of k are in the reciprocal axes of the conventional cell.", "The remaining notes are on the crystal's structure and ground state.", "The gap in r²SCAN+U may be too narrow, but a U on Mo or W can also open a gap in a crystal that is really a metal.", "r²SCAN+U can choose the wrong magnetic order, or give one to a crystal that really has none.", "A U can give moments to a compound with one d electron that really has none, as it does the metal SrVO₃, and VO₂, whose ions really pair."], "caution": "Some of these results are doubtful; see the notes after them.", "structure": {"cell": {"a": 7.584, "b": 8.06, "c": 9.095, "alpha": 115.76, "beta": 91.69, "gamma": 91.23}, "sites": [["Ba", "1a", 0, 0, 0], ["Ba", "1a", 0.4867, 0.5164, 0.0462], ["Mg", "1a", 0.9116, 0.0634, 0.3701], ["Mo", "1a", 0.4595, 0.1164, 0.2662], ["Mo", "1a", 0.4675, 0.8885, 0.8271], ["Mo", "1a", 0.9633, 0.4264, 0.8384], ["Mo", "1a", 0.9726, 0.6508, 0.2564], ["Se", "1a", 0.1254, 0.4026, 0.4725], ["Se", "1a", 0.1357, 0.0264, 0.6439], ["Se", "1a", 0.6091, 0.1462, 0.6259], ["Se", "1a", 0.6147, 0.5708, 0.4628], ["O", "1a", 0, 0.8939, 0.4749], ["O", "1a", 0.157, 0.1884, 0.3122], ["O", "1a", 0.1862, 0.4091, 0.8707], ["O", "1a", 0.187, 0.5922, 0.2245], ["O", "1a", 0.1917, 0.8844, 0.7296], ["O", "1a", 0.3845, 0.8947, 0.2123], ["O", "1a", 0.405, 0.0758, 0.0247], ["O", "1a", 0.4056, 0.6986, 0.8556], ["O", "1a", 0.4563, 0.2043, 0.5155], ["O", "1a", 0.4809, 0.1268, 0.7666], ["O", "1a", 0.4625, 0.4122, 0.3271], ["O", "1a", 0.4806, 0.7496, 0.5688], ["O", "1a", 0.6983, 0.3601, 0.7485], ["O", "1a", 0.6932, 0.8973, 0.8502], ["O", "1a", 0.6995, 0.6499, 0.3311], ["O", "1a", 0.7005, 0.1255, 0.2718], ["O", "1a", 0.8771, 0.4536, 0.0358], ["O", "1a", 0.9175, 0.822, 0.1805], ["O", "1a", 0.9548, 0.6368, 0.8349], ["O", "1a", 0.9649, 0.4761, 0.3882], ["O", "1a", 0.9619, 0.1289, 0.7637], ["O", "1a", 0.9925, 0.3019, 0.5702]], "relaxed_in": "r²SCAN+U (U = 2.7 eV on Mo)", "starting_structure": "a calculated one from the Materials Project"}, "values": {"electron_mass_mₑ": 36, "electron_masses_by_direction_mₑ": {"at 7° from b": 22, "at 15° from [10−1]": 50, "at 17° from [101]": "over 50"}, "electron_density_of_states_mass_mₑ": 9.6, "effective_density_of_conduction_states_at_300_K_per_cm3": 7.5e+20, "conduction_bottom_at": "near k = (0.08, 0.03, −0.2)", "distance_to_the_next_conduction_band_of_its_spin_eV": 0.05, "distance_to_the_conduction_bottom_of_the_other_spin_eV": 0.04, "hole_mass_mₑ": "over 50", "hole_masses_by_direction_mₑ": {"at 7° from a": 40, "at 10° from c": "over 50", "at 7° from the normal to the ac plane": "over 50"}, "hole_density_of_states_mass_mₑ": 11, "effective_density_of_valence_states_at_300_K_per_cm3": 9.7e+20, "valence_top_at": "zone-boundary point k = (0, 0.5, 0)", "distance_to_the_next_valence_band_of_its_spin_eV": 0.09, "distance_to_the_valence_top_of_the_other_spin_eV": 1.47}, "ground_state": {"method": "r²SCAN+U", "program": "dft", "energy_above_hull_meV_per_atom": 77, "magnetic_order": "ferromagnetic", "kind_of_order_is_decided_in_this_method": false}, "notes_on_the_results": {"notes": ["The conduction band comes within 0.02 eV of its bottom at Γ too.", "Electrons, whose edge lies at a point near k = (0.08, 0.03, −0.2): 21.7 mₑ at 7° from b, 49.6 at 15° from [10−1] and 60 at 17° from [101], with a harmonic mean of 36.2. Their band comes within 0.02 eV of that edge at Γ, where the gap counts as direct. Their density-of-states mass, that of one band with both spins which would hold as many carriers as all their valleys do, is 9.64 mₑ. At the edge's own wavevector, the next band of its spin lies 0.12 eV higher. Among the states within 0.1 eV of the edge, that vertical distance falls to about 0.05 eV. The other spin's edge lies about 0.04 eV higher.", "The valence band comes within 0.02 eV of its top at Γ too.", "Holes, whose edge lies at the zone-boundary point k = (0, 0.5, 0): 39.9 mₑ at 7° from a, 100 at 10° from c and 290 at 7° from the normal to the ac plane, with a harmonic mean of 78. Their band comes within 0.02 eV of that edge at Γ, where the gap counts as direct. Their density-of-states mass, that of one band with both spins which would hold as many carriers as all their valleys do, is 11.4 mₑ. At the edge's own wavevector, the next band of its spin lies 0.18 eV lower. Among the states within 0.1 eV of the edge, that vertical distance falls to about 0.09 eV. The other spin's edge lies about 1.47 eV lower.", "The remaining notes are on the crystal's structure and ground state.", "Another structure of this formula, one from the Materials Project in space group P1 too but with its atoms arranged differently, lies 8 meV per atom below the crystal.", "The magnetic order is undecided, since the lowest states are too close to rank with confidence."], "on_the_method": {"known_error": "We have no test on magnets or on bands as narrow as its electrons' and holes', whose masses depend strongly on the functional and the U, and whose real carriers often hop as small polarons."}}, "run_times": {"this_property": ["r²SCAN+U single point with band energies, 5 runs (33 atoms, 96 k-points, spin-polarised): from 94 s (bands at 2 k-points) to 5.2 min (bands at 320 k-points) on 16 vCPUs (AMD EPYC), summing to 17 min.", "BoltzTraP2, band interpolation and Boltzmann transport (33 atoms, 10 bands, 130 irreducible k-points): 5 s on 4 vCPUs (AMD EPYC).", "Together these used 4.7 vCPU-hours."]}}